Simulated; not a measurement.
{"formula": "AgZn2Al", "space_group": "Pmmm", "property": "electric field gradients and quadrupole couplings", "method": {"name": "r²SCAN", "program": "dft", "known_error": "In our tests on 74 crystals, 83 quadrupole couplings of various elements lay typically 10% from the measured ones, and within 25% four times in five, though small ones can be far off."}, "notes": ["The gradients are for atoms at rest. Vzz is the tensor's principal value of largest size. A coupling is the size of eQVzz/h, for the isotope's tabulated quadrupole moment Q (Stone, IAEA, INDC(NDS)-0833, 2021)."], "caution": "Some of these results are doubtful; see the notes after them.", "values": {"sites": {"Ag": {"Vzz_1e21_V_per_m2": -2.28, "asymmetry": 0.26}, "Zn": {"Vzz_1e21_V_per_m2": 1.89, "asymmetry": 0.77, "isotope": "67Zn", "quadrupole_coupling_size_MHz": 5.58, "highest_NQR_line_MHz": 1.53}, "Al": {"Vzz_1e21_V_per_m2": -1.48, "asymmetry": 0.55, "Vzz_axis": "along c (towards a neighbouring Ag)", "isotope": "27Al", "quadrupole_coupling_size_MHz": 5.26, "highest_NQR_line_MHz": 1.5}}}, "structure": {"cell": {"a": 2.97, "b": 3.855, "c": 5.365}, "sites": [["Ag", "1a", 0, 0, 0], ["Zn", "2t", 0.5, 0.5, 0.2553], ["Al", "1c", 0, 0, 0.5]], "relaxed_in": "r²SCAN", "starting_structure": "a calculated one from the Alexandria database"}, "ground_state": {"method": "r²SCAN", "program": "dft", "energy_above_hull_meV_per_atom": 38, "magnetic_order": "none"}, "notes_on_the_results": {"notes": ["By Löwdin's projections, Al's p orbital along the axis of Vzz holds 1.10 electrons, and the two across it 0.95 each on average. These counts move charge from anions to cations, so they compare only between sites with like neighbours, and to about 0.03 electron. In our tests an imbalance of under 0.2 electron followed the gradient poorly.", "At Ag and Zn, a coarser mesh of k-points may change the gradient by up to a quarter, or by 0.04 × 10²¹ V/m² where it is small."]}, "run_times": {"this_property": ["r²SCAN single point with electric field gradients, 2 runs (4 atoms): 10 s (6,270 k-points) and 13 s (16,200 k-points) on 16 vCPUs.", "r²SCAN single point (4 atoms, 3,456 k-points): 40 s on 4 vCPUs (Intel Xeon).", "Together these used 8.8 vCPU-minutes."]}}